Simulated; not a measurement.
{"material": "Fm-3m Ni(100) on P2₁3 RhSi(100)", "family": "joints between two conductors", "design": {"substrate": "RhSi", "film": "Ni", "fit": 1}, "method": "One abrupt interface between two stoichiometric slabs in vacuum, at 0 K, with the film strained to the substrate. Indices are on the axes of each space group's standard setting. Each crystal was relaxed beforehand in r²SCAN+rVV10 in VASP. The learned potential PET-MAD ranked its faces and endings, and with D3 chose the arrangement, and but for magnetic metals and some other magnets set the film's thinning and inner displacements and each slab's far face, which DFT holds as they are. r²SCAN+rVV10 in our DFT code (PAW, 480 eV, dipole correction) relaxed up to 6 Å on each side of the interface, and the same atoms of each slab alone, for up to three pairs of endings. The values are those of the pair with the highest work of separation less the cost of its two cuts, which is the potential's less what the bare slabs gain in DFT.", "check_against_measurements": {"summary": "The works were compared with published values for 30 pairs. The 6 pairs of solid elements, whose values rest on estimated surface energies, were 0.27 J/m² off (root mean square), but the 24 of a metal on a carbide, nitride or boride, mostly measured as liquid drops and then raised by 28% (the median by which the solid metals' calculated surface energies exceed their liquids' measured surface tensions), were 1.3 J/m² too high on average, and their differences hardly beat predicting none (1.15 against 1.26 J/m²). The work functions of 41 faces, nearly all of elements, were 0.31 eV off, and 0.11 eV too low on average. Works between other compounds, and the distance, are unchecked. About a fifth of the library was added after this comparison: most of its magnets, ordered alloys and semimetals, every crystal of over 24 atoms, and those with Pr, Nd or a noble gas.", "properties": {"work of separation": {"bar": "missed, with an error in a change of 1.18 J/m², against a bar of 0.45 and 1.44 for predicting no change", "least_change_taken_as_resolved": "1.45 J/m²"}, "contact potential": {"bar": "missed, with an error in a change of 0.41 eV, against a bar of 0.30 and 0.82 for predicting no change", "least_change_taken_as_resolved": "0.45 eV"}}}, "warnings": ["Nothing tests how far the two crystals would react in time, or whether this interface could be grown. Other faces, endings or oxygen contents can give very different values."], "caution": "Some of these results are doubtful; see the notes after them.", "substrate": {"formula": "RhSi", "space_group": "P2_13", "lattice_lengths_A": [4.678, 4.678, 4.678], "face": "(100)", "cells_in_the_ending": 1, "outer_planes_before_relaxing": "RhSi, RhSi at 0.9 Å, RhSi at 2.3 Å", "on_the_relaxed_bare_face": "each element's outermost atom lies at a depth of 0.0 Å for Rh and 0.0 Å for Si", "bare_work_function_eV": 4.6}, "film": {"formula": "Ni", "space_group": "Fm-3m", "lattice_lengths_A": [3.469, 3.469, 3.469], "face": "(100)", "cells_in_the_ending": 1, "outer_planes_before_relaxing": "Ni, Ni at 1.7 Å", "note": "The lattice lengths are the unstrained crystal's, and the bare levels the strained film's.", "bare_work_function_eV": 5.19}, "fit": "4 cells of Ni(100) on 1 of RhSi(100), with [01-1] along [010], in 21.9 Å² and 48 atoms; the film is strained by −4.7% and −4.7% in the plane and +5.1% along its normal", "values": {"work_of_separation_J_per_m2": 4.45, "shortest_distance_across_A": 2.25, "contact_potential_eV": 0.59}, "standard_errors": {}, "definitions": {"work_of_separation_J_per_m2": "The energy to part the interface into two relaxed slabs, with the film still strained.", "shortest_distance_across_A": "The shortest distance between an atom of the substrate and one of the film.", "contact_potential_eV": "The film's work function less the substrate's, on the bare faces that join."}, "search": ["the learned potential PET-MAD, with D3's dispersion, relaxed 32 placings, and has a work of separation of 5.13 J/m² for this one", "RhSi ends, before relaxing and in one cell of its face, in RhSi, RhSi at 0.9 Å, RhSi at 2.3 Å", "in the search, ferromagnetic Ni kept its bulk's structure throughout"], "other_endings": [], "bonding": "shortest distance across 2.25 Å (Ni–Si, the film's atom first); contacts within 1.17 times their covalent radii and 0.7 Å of both atoms' shortest: Ni–Si 36.6 per nm² at 2.25–2.44 Å, Ni–Rh 27.4 per nm² at 2.65–2.85 Å", "structure": {"cell_A": [[4.678, 0.0, 0.0], [0.0, 4.678, 0.0], [0.0, 0.0, 35.84]], "symbols": "Rh Si Si Rh Rh Si Si Rh Rh Si Si Rh Rh Si Si Rh Rh Si Si Rh Ni Ni Ni Ni Ni Ni Ni Ni Ni Ni Ni Ni Ni Ni Ni Ni Ni Ni Ni Ni Ni Ni Ni Ni Ni Ni Ni Ni", "substrate_atoms": 20, "positions_from_the_learned_potential_A": [[1.88, 2.72, 6.6], [4.17, 1.92, 6.58], [1.93, 0.41, 7.24], [4.24, 4.27, 7.38], [0.42, 1.89, 8.85], [2.77, 2.77, 8.79], [0.43, 4.25, 9.65], [2.77, 0.45, 9.68], [1.89, 2.8, 11.12], [4.24, 1.91, 11.13], [1.9, 0.45, 11.97], [4.21, 4.22, 11.98], [0.45, 1.91, 13.41], [2.79, 2.78, 13.55], [0.54, 4.19, 14.14], [2.79, 0.46, 14.31], [2.1, 2.88, 15.92], [4.54, 2.9, 16.7], [2.52, 0.56, 16.72], [0.22, 0.56, 16.16], [3.55, 1.74, 29.26], [0.04, 0.57, 27.44], [3.55, 1.74, 25.62], [0.04, 0.57, 23.79], [3.55, 1.74, 21.97], [0.04, 0.57, 20.15], [3.55, 1.74, 18.32], [1.21, 1.74, 29.26], [2.38, 0.57, 27.44], [1.21, 1.74, 25.62], [2.38, 0.57, 23.79], [1.21, 1.74, 21.97], [2.38, 0.57, 20.15], [1.21, 1.74, 18.32], [3.55, 4.08, 29.26], [0.04, 2.91, 27.44], [3.55, 4.08, 25.62], [0.04, 2.91, 23.79], [3.55, 4.08, 21.97], [0.04, 2.91, 20.15], [3.55, 4.08, 18.32], [1.21, 4.08, 29.26], [2.38, 2.91, 27.44], [1.21, 4.08, 25.62], [2.38, 2.91, 23.79], [1.21, 4.08, 21.97], [2.38, 2.91, 20.15], [1.21, 4.08, 18.32]], "relaxed_positions_A": [[1.88, 2.72, 6.6], [4.17, 1.92, 6.58], [1.93, 0.41, 7.24], [4.24, 4.27, 7.38], [0.42, 1.89, 8.85], [2.77, 2.77, 8.79], [0.43, 4.25, 9.65], [2.77, 0.45, 9.68], [1.89, 2.8, 11.12], [4.24, 1.91, 11.13], [1.9, 0.44, 11.97], [4.2, 4.21, 11.99], [0.45, 1.88, 13.39], [2.78, 2.76, 13.54], [0.53, 4.17, 14.15], [2.79, 0.45, 14.31], [2.08, 2.88, 15.91], [4.5, 2.92, 16.7], [2.54, 0.56, 16.72], [0.24, 0.58, 16.17], [3.55, 1.74, 29.27], [0.05, 0.57, 27.45], [3.55, 1.74, 25.63], [0.05, 0.57, 23.8], [3.56, 1.74, 21.98], [0.06, 0.58, 20.16], [3.56, 1.75, 18.38], [1.22, 1.74, 29.27], [2.39, 0.57, 27.45], [1.22, 1.74, 25.63], [2.39, 0.57, 23.8], [1.22, 1.74, 21.99], [2.38, 0.58, 20.2], [1.23, 1.76, 18.32], [3.55, 4.08, 29.27], [0.05, 2.91, 27.45], [3.55, 4.08, 25.63], [0.05, 2.91, 23.8], [3.56, 4.08, 21.99], [0.05, 2.91, 20.2], [3.56, 4.09, 18.38], [1.22, 4.08, 29.27], [2.39, 2.91, 27.45], [1.22, 4.08, 25.63], [2.39, 2.91, 23.8], [1.22, 4.08, 21.99], [2.38, 2.92, 20.16], [1.23, 4.08, 18.34]], "largest_force_eV_per_A": 0.028}, "notes_on_the_results": {"warnings": ["The joined cell has rearranged, moving an atom of Si in RhSi by 1.4 Å, and another search could end elsewhere."]}, "run_times": ["structure search with the learned potential PET-MAD and D3 (48 atoms): 111 s on 16 vCPUs (AMD EPYC).", "r²SCAN+rVV10 relaxation of a slab in our DFT code, 3 runs (20 to 48 atoms): 59 to 336 s each on 16 vCPUs (AMD EPYC, Intel Xeon).", "r²SCAN+rVV10 single point of a slab in our DFT code, 3 runs (20 to 48 atoms): 15 to 396 s each on 16 vCPUs (AMD EPYC)."]}